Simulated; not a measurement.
{"formula": "Li3CoMnO5", "space_group": "C2/m", "property": "refractive index and optical absorption", "method": {"name": "r²SCAN+U by independent particles, moved to HSE06's gap, without excitons, local fields, phonons or spin–orbit coupling", "program": "dft", "known_error": "In our test on pyrite, in which so large a shift was set by d levels, this method put the edge of absorption over 1 eV too high."}, "notes": ["In a magnet one shift for all transitions is crude, and those within an ion's own shell, which colour many such crystals, are missing.", "The onsets share the error of HSE06's gap. In our tests on 44 magnetic insulators of 3d metals, HSE06 missed the measured gap, mostly an edge of absorption, by 0.7 eV on average, and was usually too wide.", "The remaining notes are on the crystal's structure and ground state.", "In our tests on oxides, the gap in r²SCAN with a U missed measured ones by 0.5 eV on average, and was about as often too wide as too narrow.", "r²SCAN+U can choose the wrong magnetic order, or give one to a crystal that really has none."], "caution": "Some of these results are doubtful; see the notes after them.", "values": {"refractive_index_at_long_wavelengths": 2.21, "electronic_permittivity": 4.9, "refractive_index_at_589_nm": 2.31, "refractive_index_at_589_nm_by_polarisation": {"nearly perpendicular to the ab plane": 2.16, "along b": 2.36, "at 8° from a": 2.39}, "birefringence_at_long_wavelengths": 0.196, "birefringence_at_589_nm": 0.228, "abbe_number": 18, "onset_of_direct_absorption_at_1_per_μm_eV": 3.75, "onset_above_band_gap_eV": 0.04, "onset_of_direct_absorption_at_10_per_μm_eV": 4.25, "direct_absorption_at_589_nm_per_μm": 0, "efficiency_of_an_ideal_solar_cell_0.5_μm_thick_by_direct_absorption_percent": 0.4}, "structure": {"cell": {"a": 4.886, "b": 14.112, "c": 4.975, "beta": 108.9}, "sites": [["Li", "2a", 0, 0, 0], ["Li", "2d", 0, 0.5, 0.5], ["Li", "4g", 0, 0.199, 0], ["Li", "4g", 0, 0.4031, 0], ["Co", "4h", 0, 0.3006, 0.5], ["Mn", "4h", 0, 0.0996, 0.5], ["O", "4i", 0.2192, 0, 0.7283], ["O", "8j", 0.2415, 0.1988, 0.7188], ["O", "8j", 0.2475, 0.1065, 0.2759]], "relaxed_in": "r²SCAN+U (U = 2.3 eV on Co and 1.7 eV on Mn)", "starting_structure": "a calculated one from the Materials Project"}, "ground_state": {"method": "r²SCAN+U", "program": "dft", "energy_above_hull_meV_per_atom": 18, "magnetic_order": "antiferromagnetic", "kind_of_order_is_decided_in_this_method": false}, "notes_on_the_results": {"notes": ["The shift to HSE06's gap, of 1.28 eV, is probably set by d or f levels. It would then be false for the other transitions, and this spectrum far from the real one.", "Every transition is moved up by 1.28 eV, which makes the least direct gap 3.75 eV, as in HSE06. The band gap in HSE06 is 3.72 eV, and without phonons nothing is absorbed between the two.", "The transition across r²SCAN+U's least direct gap is forbidden or nearly so: its Kane energy 2|p|²/m is under 0.01 eV. The first transition at that point whose mean Kane energy is 1 eV or more lies 2.23 eV higher.", "Some polarisation reaches 1 per μm at 3.75 eV, and at 3.94 eV all of them do, a spread of 0.19 eV. The first polarisation lies at 38° from a and the last at 25° from c, 84° apart.", "Up to 11 eV, the mean ε₂, smoothed by 0.1 eV, has a peak of 7.7 at 6.5 eV.", "If this gap lies between the filled and the empty d levels of Co, HSE06 may overstate it, since in pyrite it sets such levels over 1 eV farther apart than GW does (Zhang and Jiang, 2021, Front. Chem. 9, 747972). The onsets would then be too high, and the index too low.", "The remaining notes are on the crystal's structure and ground state.", "The magnetic order is undecided, since the lowest states are too close to rank with confidence.", "The gap depends on the order: in r²SCAN+U and on the same k-points, another state, with a net moment of 3.0 μB per formula unit, has a gap that is 0.25 eV narrower."]}, "run_times": {"this_property": ["HSE06 single point with band energies (40 atoms, 24 k-points, bands at 4 k-points, spin-polarised): 86 s on 16 vCPUs (AMD EPYC).", "r²SCAN+U single point with independent-particle optics (40 atoms, 160 k-points, 80-point k-mesh for the optics, 269 bands, k·p interpolation between the k-points, spin-polarised): 1.7 min on 16 vCPUs (AMD EPYC).", "r²SCAN+U single point with independent-particle optics (40 atoms, 160 k-points, 1 k-point for the optics, 90 empty bands, spin-polarised): 2.3 min on 16 vCPUs (Intel Xeon).", "Together these used 87 vCPU-minutes."]}}